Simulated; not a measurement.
{"formula": "CaGa2Al", "space_group": "Cmcm", "property": "electric field gradients and quadrupole couplings", "method": {"name": "r²SCAN", "program": "dft", "known_error": "In our tests on 74 crystals, 83 quadrupole couplings of various elements lay typically 10% from the measured ones, and within 25% four times in five, though small ones can be far off."}, "notes": ["The gradients are for atoms at rest. Vzz is the tensor's principal value of largest size. A coupling is the size of eQVzz/h, for the isotope's tabulated quadrupole moment Q (Stone, IAEA, INDC(NDS)-0833, 2021)."], "caution": "Some of these results are doubtful; see the notes after them.", "structure": {"cell": {"a": 4.344, "b": 11.023, "c": 6.724}, "sites": [["Ca", "4c", 0, 0.081, 0.25], ["Ga", "8f", 0, 0.3808, 0.0534], ["Al", "4c", 0, 0.7939, 0.25]], "relaxed_in": "r²SCAN", "starting_structure": "a calculated one from the Alexandria database"}, "values": {"sites": {"Ca": {"Vzz_1e21_V_per_m2": 1.17, "asymmetry": 0.46, "isotope": "43Ca", "quadrupole_coupling_size_MHz": 1.16, "highest_NQR_line_MHz": 0.242}, "Ga": {"Vzz_1e21_V_per_m2": 3.05, "asymmetry": 0.56, "isotope": "69Ga", "quadrupole_coupling_size_MHz": 12.6, "highest_NQR_line_MHz": 6.64}, "Al": {"Vzz_1e21_V_per_m2": 0.44, "asymmetry": 0.88, "Vzz_axis": "along c", "isotope": "27Al", "quadrupole_coupling_size_MHz": 1.56, "highest_NQR_line_MHz": 0.42}}}, "ground_state": {"method": "r²SCAN", "program": "dft", "energy_above_hull_meV_per_atom": 102, "magnetic_order": "none"}, "notes_on_the_results": {"notes": ["By Löwdin's projections, Al's p orbital along the axis of Vzz holds 0.69 electrons, and the two across it 0.70 each on average. These counts move charge from anions to cations, so they compare only between sites with like neighbours, and to about 0.03 electron. In our tests an imbalance of under 0.2 electron followed the gradient poorly.", "At Ca and Ga, a coarser mesh of k-points may change the gradient by up to a quarter, or by 0.04 × 10²¹ V/m² where it is small.", "Where the asymmetry is near 1, Vzz's sign and axis say little.", "The remaining notes are on the crystal's structure and ground state.", "Another structure of this formula, one from Alexandria in space group Pnma, lies 85 meV per atom below the crystal."]}, "run_times": {"this_property": ["r²SCAN single point with electric field gradients, 2 runs (8 atoms): 17 s (1,344 k-points) and 26 s (2,520 k-points) on 16 vCPUs (Intel Xeon).", "r²SCAN single point (8 atoms, 576 k-points): 32 s on 4 vCPUs (Intel Xeon).", "Together these used 14 vCPU-minutes."]}}